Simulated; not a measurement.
{"formula": "K2NaGaP2", "space_group": "Ibam", "property": "band gap under pressure", "method": {"name": "r²SCAN+rVV10, from cells of slightly less and more volume with the shape and atoms relaxed, at 0 K", "program": "dft", "known_error": "In our tests of r²SCAN on nine mostly stiff crystals without moments, the gap's dE/d ln V was on average 1.0 eV from the measured one and its dE/dP 7 meV per GPa, though a soft crystal's error per GPa can be many times that."}, "notes": ["The remaining notes are on the crystal's structure and ground state.", "The gap in r²SCAN+rVV10 is typically 20 to 30% too narrow, by our tests."], "caution": "Some of these results are doubtful; see the notes after them.", "values": {"gap_slope_with_pressure_meV_per_GPa": 25.7, "gap_slope_with_log_volume_eV": -0.73, "least_direct_gap_slope_with_log_volume_eV": null, "hydrostatic_bulk_modulus_GPa": 28.4}, "structure": {"cell": {"a": 6.54, "b": 14.387, "c": 6.35}, "sites": [["K", "8j", 0.2407, 0.1741, 0], ["Na", "4a", 0, 0, 0.25], ["Ga", "4b", 0.5, 0, 0.25], ["P", "8j", 0.2, 0.4075, 0]], "relaxed_in": "r²SCAN+rVV10", "starting_structure": "a measured one from the Crystallography Open Database"}, "ground_state": {"method": "r²SCAN+rVV10", "program": "dft", "energy_above_hull_meV_per_atom": 0, "band_gap_eV": 1.82, "magnetic_order": "none"}, "notes_on_the_results": {"notes": ["With 2% less and more volume (steps of 0.02 in ln V), and the shape and atoms relaxed, the pressure changes by +0.60 and −0.53 GPa, which is a bulk modulus of 28.4 GPa. Each 1% of volume changes a by 0.42%, b by 0.32% and c by 0.26%.", "The r²SCAN+rVV10 gap changes by +13 meV when squeezed and by −16 meV when stretched, so dE/d ln V is −0.73 eV and dE/dP is 25.7 meV per GPa.", "The least direct gap changes by +13 meV when squeezed and by −71 meV when stretched. Those make no single slope. The squeezed side alone gives a dE/d ln V of −0.63 eV and the stretched side −3.55, and neither counts as a result.", "A slope of under 1 eV in the volume is within the method's error, so even its sign is unsure."]}, "run_times": {"this_property": ["r²SCAN+rVV10 relaxation in a fixed cell, 6 runs (12 atoms, 128 k-points): from 8 s (1 step) to 18 s (4 steps) on 16 vCPUs (AMD EPYC), summing to 79 s.", "r²SCAN+rVV10 single point with band energies, 3 runs (12 atoms, 32 k-points): from 17 s (bands at 33 k-points) to 17 s (bands at 32 k-points) on 4 vCPUs (AMD EPYC), summing to 51 s.", "Together these used 24 vCPU-minutes."]}}